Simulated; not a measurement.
{"formula": "Cs2Zn3SiP4", "space_group": "C222", "property": "effective masses", "method": {"name": "r²SCAN without spin–orbit coupling or phonons, as the bare bands' conductivity masses, averaged over each edge's carriers at 300 K", "program": "The DFT code and BoltzTraP2 26.3.1"}, "notes": ["A carrier's mass is the harmonic mean over directions.", "The distance to the next band is the least at one k-point, among the states within 0.1 eV of the edge.", "Coordinates of k are in the reciprocal axes of the conventional cell."], "caution": "Some of these results are doubtful; see the notes after them.", "values": {"electron_mass_mₑ": 0.29, "electron_masses_by_direction_mₑ": {"along c": 0.19, "along a": 0.19, "along b": 21}, "electron_density_of_states_mass_mₑ": 0.7, "effective_density_of_conduction_states_at_300_K_per_cm3": 1.5e+19, "conduction_bottom_at": "zone-boundary point k = (0, 1, 0)", "distance_to_the_next_conduction_band_eV": 0.81, "hole_mass_mₑ": 0.8, "hole_masses_by_direction_mₑ": {"along c": 0.56, "along a": 0.61, "along b": 3.3}, "hole_density_of_states_mass_mₑ": 1.4, "effective_density_of_valence_states_at_300_K_per_cm3": 4.1e+19, "valence_top_at": "Γ", "distance_to_the_next_valence_band_eV": 0.01}, "structure": {"cell": {"a": 5.652, "b": 14.994, "c": 5.641}, "sites": [["Cs", "4k", 0.25, 0.25, 0.2417], ["Zn", "2a", 0, 0, 0], ["Zn", "2b", 0, 0.5, 0], ["Zn", "2c", 0.5, 0, 0.5], ["Si", "2d", 0, 0, 0.5], ["P", "8l", 0.2316, 0.092, 0.731]], "relaxed_in": "r²SCAN", "starting_structure": "a calculated one, made by putting other elements into a structure from the Materials Project or the Crystallography Open Database and relaxing it with the learned potential PET-OMat"}, "ground_state": {"method": "r²SCAN", "program": "dft", "energy_above_hull_meV_per_atom": 0, "magnetic_order": "none"}, "notes_on_the_results": {"notes": ["The gap of these bands, 0.75 eV, is well under HSE06's with spin–orbit coupling, 1.25, so a light band's mass is probably too light.", "The remaining notes are on the crystal's structure and ground state.", "At its size, the gap in r²SCAN is typically 20 to 40% too narrow, by our tests, and can be under half the real one."], "on_the_method": {"known_error": "These bands' gap is far from HSE06's, which our tests don't cover, and a light band's mass can then be off by a factor of two or more."}}, "run_times": {"this_property": ["r²SCAN single point with band energies (10 atoms, 120 k-points, bands at 50 k-points): 31 s on 4 vCPUs (Intel Xeon).", "r²SCAN single point with band energies, 5 runs (10 atoms, 120 k-points): from 8 s (bands at 235 k-points) to 23 s (bands at 320 k-points) on 16 vCPUs, summing to 74 s.", "BoltzTraP2, band interpolation and Boltzmann transport (10 atoms, 4 bands, 782 irreducible k-points): 18 s on 4 vCPUs (AMD EPYC).", "Together these used 23 vCPU-minutes."]}}